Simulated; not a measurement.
{"formula": "Ca2CrTaO6", "space_group": "P2_1/c", "property": "surface energy and band edges", "of": {"face": "(0 0 1)", "terminations": ["2 O, with CrTa at 0.34 Å beneath it as cut", "Ca2O2, with 2 O at 1.59 Å beneath it as cut"]}, "method": {"name": "r²SCAN+U (U = 1 eV on Cr) on a slab, with HSE06 for the band edges that are marked so", "program": "dft", "known_error": "Magnets with a gap are untested, and on ten faces of other crystals ionisation energies were on average 0.8 eV too low in r²SCAN and 0.4 eV off in HSE06, and up to 1.7 and 1.1 too low. No slab in those tests had a U."}, "notes": ["The slab was started in the crystal's magnetic order, and no other was tried at the face.", "The band edges are the crystal's own, and leave out the face's states in the gap, which either side may hold.", "The moments are sizes, for each element's outermost atoms, however deep those lie. Each is within a sphere whose radius is about 0.4 of its atom's shortest bond, so a change in that bond at the face changes the value by that alone.", "The cut breaks 20.1 Ca–O (2.36 to 2.72 Å), 3.4 Cr–O (1.99 Å) and 3.4 Ta–O (1.98 Å) bonds per nm², for the two new faces together.", "The slab's two sides differ, so its energy and stress are their means, and any pair of numbers is in the order of the terminations.", "With a U, the d or f electrons at a face may have several states, and no other was sought.", "The slab is bare and stoichiometric. A learned potential (PET-OMat) chose its cut and starting positions, from which r²SCAN+U relaxed it, with its middle held. A reconstruction may have been missed.", "The values leave out spin–orbit coupling.", "The remaining notes are on the crystal's structure and ground state.", "In our tests on oxides, the gap in r²SCAN with a U missed measured ones by 0.5 eV on average, and was about as often too wide as too narrow.", "r²SCAN+U can choose the wrong magnetic order, or give one to a crystal that really has none."], "caution": "Some of these results are doubtful; see the notes after them.", "structure": {"cell": {"a": 5.406, "b": 5.517, "c": 9.393, "beta": 124.93}, "sites": [["Ca", "4e", 0.2383, 0.0454, 0.7486], ["Cr", "2a", 0, 0, 0], ["Ta", "2d", 0.5, 0, 0.5], ["O", "4e", 0.1639, 0.2067, 0.4574], ["O", "4e", 0.2495, 0.7088, 0.455], ["O", "4e", 0.3343, 0.0235, 0.2503]], "relaxed_in": "r²SCAN+U (U = 1 eV on Cr)", "starting_structure": "a calculated one from the Materials Project", "slab": {"atoms": 60, "thickness_A": 23.1, "surface_cell": {"a": 5.41, "b": 5.52, "gamma": 90.0}}}, "values": {"mean_surface_energy_J_per_m2": 1.48, "ionisation_energy_eV": [5.5, 3.73], "electron_affinity_eV": [2.66, 0.89], "ionisation_energy_hse06_eV": [6.32, 4.61], "electron_affinity_hse06_eV": [2.14, 0.43], "filled_surface_states_above_valence_top_eV": 0.62, "empty_surface_states_below_conduction_bottom_eV": 0.23, "mean_tensile_surface_stress_averaged_over_directions_N_per_m": 1.0, "outer_atoms_move_out_from_slab_middle_A": [{"O": -0.09}, {"O": 0.02, "Ca": -0.18}], "moment_within_spheres_of_topmost_atoms_μB": [{"Cr": 2.33}, {"Cr": 2.37}], "their_moment_within_spheres_in_the_crystal_μB": [{"Cr": 2.4}, {"Cr": 2.4}]}, "ground_state": {"method": "r²SCAN+U", "program": "dft", "energy_above_hull_meV_per_atom": 0, "magnetic_order": "antiferromagnetic"}, "notes_on_the_results": {"notes": ["The lowest of the face's empty states lies only 1.12 eV under the lower of the two vacuum levels. If it's on that side, it may reach well outside the face.", "The remaining notes are on the crystal's structure and ground state.", "Learned potentials relaxed some other structures of this formula and put them higher, and DFT didn't calculate them, so one may still be lower."]}, "run_times": {"this_property": ["The learned potential PET-OMat, first guess at the structure, which DFT may not use (20 atoms): 10 s on 4 vCPUs (AMD EPYC).", "The learned potential PET-OMat, screening and relaxations of candidate slabs, 3 runs (at most 96 atoms): from 94 s (1 face) to 6.1 min (14 faces) on 16 vCPUs, summing to 9.3 min.", "r²SCAN+U single point, 13 runs (spin-polarised): from 9 s (20 atoms, 60 k-points) to 1.8 min (60 atoms, 12 k-points, cell with vacuum) on 16 vCPUs, summing to 9.2 min.", "r²SCAN+U relaxation in a fixed cell, 6 runs (9 k-points, spin-polarised, cell with vacuum): from 34 s (40 atoms, 5 steps) to 96 s (60 atoms, 6 steps) on 16 vCPUs (AMD EPYC), summing to 6.5 min.", "r²SCAN+U single point with band energies, 4 runs (spin-polarised): from 9 s (20 atoms, 36 k-points, bands at 1 k-point) to 5.2 min (60 atoms, 16 k-points, bands at 38 k-points, cell with vacuum) on 16 vCPUs, summing to 11 min.", "HSE06 single point with band energies (20 atoms, 36 k-points, bands at 5 k-points, spin-polarised): 52 s on 16 vCPUs (AMD EPYC).", "HSE06 single point, 3 runs (40 atoms, spin-polarised, cell with vacuum): from 1.8 min (9 k-points) to 2.4 min (6 k-points) on 16 vCPUs (AMD EPYC), summing to 6.2 min.", "Together these used 11 vCPU-hours.", "These runs were for 3 cuts of its faces together."]}}